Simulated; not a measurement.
{"formula": "Ag2MnGeTe4", "space_group": "I-42m", "property": "lattice thermal conductivity", "of": {"temperature_K": 600}, "method": {"name": "the phonons' Boltzmann equation with three-phonon, four-phonon and isotope scattering but none by spins, and wave-like tunnelling between branches, on forces from r²SCAN+rVV10", "program": "The DFT code, phono3py 4.13 and FourPhonon 1.3, with our own scripts for the force constants", "known_error": "In our tests near 300 K, some in PBEsol, crystals that were too anharmonic for this method or had imaginary modes came out at 0.3 to 4 times the measured value."}, "notes": ["The crystal is taken as perfectly ordered, and any mixing of its elements on one kind of site, as in a solid solution, would usually lower the conductivity, and greatly if their masses differ widely.", "Wavevectors q are in the reciprocal axes of the conventional cell.", "The values leave out spin–orbit coupling.", "The remaining notes are on the crystal's structure and ground state.", "The ground state's band edges weren't searched for again with spin–orbit coupling, so its gap with that may be too wide. The ground state's two gaps alone don't show whether spin–orbit coupling has inverted the bands.", "r²SCAN+rVV10 can choose the wrong magnetic order, or give one to a crystal that really has none."], "caution": "Some of these results are doubtful; see the notes after them.", "values": {"conductivity_W_per_m_K": null}, "structure": {"cell": {"a": 6.229, "c": 12.689}, "sites": [["Ag", "4d", 0, 0.5, 0.25], ["Mn", "2a", 0, 0, 0], ["Ge", "2b", 0, 0, 0.5], ["Te", "8i", 0.241, 0.241, 0.3794]], "relaxed_in": "r²SCAN+rVV10", "starting_structure": "a calculated one from the Materials Project"}, "ground_state": {"method": "r²SCAN+rVV10", "program": "dft", "energy_above_hull_meV_per_atom": 39, "magnetic_order": "antiferromagnetic"}, "notes_on_the_results": {"notes": ["The conductivity isn't settled, since in displacements as large as thermal motion's at 600 K the cubic forces are 33.4% of the harmonic ones, and we trust force constants of the lattice at rest only up to 30%. The fitted force constants give no imaginary phonon.", "Its phonons' widths are on average 11.7% of their frequencies, where we trust this perturbation theory only up to 8%. Without four-phonon scattering, whose calculated rates are unsure once they are so high, the mean width would be 7.0%. The solution itself came to 0.48 W/(m K), as a mean over directions. That and the figures below may be far off, and count as no values. In our tests, crystals that were too anharmonic mostly came out at 0.4 to 0.9 times their measured conductivities, but CuI at 4 times. The force constants were fitted to the forces in 68 randomly displaced supercells, without the long-range forces of Born charges, for which the crystal's gap in r²SCAN+rVV10 is too narrow.", "By direction, the solution came to 0.52 W/(m K) in the plane of a and b, and 0.40 along c.", "The forces are those of the antiferromagnetic state that was calculated, at 0 K. Its spins then have less symmetry than the crystal, so the fit averages the force constants over their domains, and misses the harmonic forces by 1.0%. Heat that the spins carry is left out, and so is their scattering of phonons. That scattering would lower the lattice's part, above all where the spins are disordered. In our test at 300 K, MnF₂, MnO and MnTe, and NiO and Fe₂O₃ with a U, came out at 0.7 to 1.4 times their measured conductivities, but Cr₂O₃ at 3.4 times.", "The heat capacity is 1.34 MJ/(m³ K). In displacements as large as classical thermal motion's, the cubic forces are 33% of the harmonic ones. The strongest bonds set that figure, which says little of a loosely held atom. Over all the modes, most of which carry little heat, the phonons' widths are on average 11.7% of their frequencies, and would be 7.0% without four-phonon scattering. Four-phonon collisions make 39% of the scattering of those that carry the heat.", "Half of the heat is carried by phonons below 23 cm⁻¹, and nine tenths below 78, in a spectrum that reaches 227 and whose widest gap runs from 185 to 208. Half is carried by free paths of over 6.5 nm, in modes that hold 1.0% of the heat capacity. Half is carried by phonons that are faster than 1.4 km/s, and half by those that live longer than 4.4 ps. These medians follow whichever modes still carry the heat, so more scattering can raise them.", "By frequency, in steps of 10 cm⁻¹ from zero, the shares of the heat are 16, 27, 14, 9, 9, 6, 4, 5, 4 and 2%, with 4% above 100. By branch, counted from the lowest at each wavevector, the first 6 carry 22, 21, 16, 3, 6 and 6%, and the other 18 together 26%.", "These are the 8 modes with the largest shares of the heat on this mesh of 1,210 wavevectors, each with its number of equivalent wavevectors, its frequency, speed and lifetime, and their joint share: branch 1 at q = (1/11, 0, 0), ×4, 8 cm⁻¹, 1.7 km/s, 65 ps, 5.5%; branch 3 at q = (1/11, 0, 0), ×4, 15 cm⁻¹, 3.0 km/s, 18 ps, 4.8%; branch 3 at q = (0, 0, 1/5), ×2, 17 cm⁻¹, 3.2 km/s, 26 ps, 4.2%; branch 1 at q = (1/11, 0, 1/5), ×8, 8 cm⁻¹, 1.1 km/s, 56 ps, 3.6%; branch 2 at q = (1/11, 0, 0), ×4, 9 cm⁻¹, 1.6 km/s, 38 ps, 2.7%; branch 2 at q = (1/11, 1/11, 0), ×4, 12 cm⁻¹, 1.7 km/s, 25 ps, 1.9%; branch 3 at q = (1/11, 0, 1/5), ×8, 23 cm⁻¹, 2.8 km/s, 4.5 ps, 1.8%; branch 2 at q = (1/11, 0, 1/5), ×8, 12 cm⁻¹, 1.5 km/s, 15 ps, 1.8%. The modes nearest Γ also stand for the longer waves that the mesh misses, so their shares, and those of the lowest frequencies, depend on the mesh. The four-phonon rates are sampled at random, so the lifetime and share of a mode that is scattered mostly that way can be far off.", "It would be 56% higher without four-phonon scattering, the same with one isotope of each element, and 1% lower by relaxation times, which treat every collision as resisting the flow. Tunnelling between modes gives 28% of it, or 0.14 W/(m K), which is left out of the shares of the heat above. Our own correction for the longest sound waves, which phono3py's mesh samples poorly, gives 10% of the conductivity. In grains of 100 nm, whose walls scatter every phonon, it is 0.42 W/(m K), or 88% as much. That includes 0.14 W/(m K) of tunnelling, which was calculated again with the walls' scattering added to the modes' widths. Of the heat in those grains, tunnelling aside, half is carried below 30 cm⁻¹ and nine tenths below 83, and the lowest three branches carry 52%. With tunnelling, the conductivity within such a grain is 0.46 W/(m K) along a, 0.46 along b and 0.34 along c. Tunnelling isn't calculated again for the mean values without four-phonon scattering and with one isotope of each element, but is held at 0.14 W/(m K).", "By the fitted force constants, the lowest optical mode at Γ is 28 cm⁻¹, moving the atoms mostly perpendicular to c, with 52% of its kinetic energy on Te, 31% on Ag and 13% on Mn; and the lowest mode of the waves that double the cell, at q = (1/2, 1/2, 0), is 20 cm⁻¹, moving the atoms mostly perpendicular to c, with 55% of its kinetic energy on Ag and 45% on Te. Under 40 cm⁻¹ the fit can be off by tens of cm⁻¹, and can hide a weak instability. A mode can be low because its atoms are heavy, so these shares needn't show which atom is held most loosely.", "At 600 K its phonons are strongly damped. Heat then also shifts their frequencies, which is left out, and can change the value by a third or more.", "A separate calculation of its harmonic spectrum, by frozen waves, found no imaginary mode at its own wavevectors.", "The remaining notes are on the crystal's structure and ground state.", "Calculated moments can open a gap as narrow as this crystal's in one that is really a metal, as r²SCAN's do in TaSe₂, though a real gap may also be wider."]}, "run_times": {"this_property": ["Drawing of randomly displaced supercells: 1 s on 4 vCPUs (AMD EPYC).", "r²SCAN+rVV10 single point, 72 runs (spin-polarised): from 69 s (48 atoms, 16 k-points) to 2.9 min (80 atoms, 18 k-points) on 16 vCPUs (AMD EPYC), summing to 2.3 h.", "phono3py and FourPhonon, phonon Boltzmann transport with three-phonon scattering and randomly sampled four-phonon processes, after a fit of force constants to given forces (8 atoms, 1,210 three-phonon q-points): 3.6 min on 16 vCPUs (AMD EPYC).", "Together these used 38 vCPU-hours."]}}